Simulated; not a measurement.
{"formula": "Ba2Zn3InGe4", "space_group": "P-4m2", "property": "electric field gradients and quadrupole couplings", "method": {"name": "r²SCAN", "program": "dft", "known_error": "In our tests on 74 crystals, 83 quadrupole couplings of various elements lay typically 10% from the measured ones, and within 25% four times in five, though small ones can be far off."}, "notes": ["The gradients are for atoms at rest. Vzz is the tensor's principal value of largest size. A coupling is the size of eQVzz/h, for the isotope's tabulated quadrupole moment Q (Stone, IAEA, INDC(NDS)-0833, 2021). A site's number counts its element's sites in the structure's order.", "Spin–orbit coupling is left out, which can move the gradients at and beside In. In our tests it moved some heavy elements' by next to nothing, and Bi's in Bi₂Se₃ by over half."], "caution": "Some of these results are doubtful; see the notes after them.", "structure": {"cell": {"a": 4.603, "c": 10.76}, "sites": [["Ba", "2g", 0, 0.5, 0.2595], ["Zn", "1a", 0, 0, 0], ["Zn", "2g", 0, 0.5, 0.6193], ["In", "1b", 0.5, 0.5, 0], ["Ge", "1c", 0.5, 0.5, 0.5], ["Ge", "1d", 0, 0, 0.5], ["Ge", "2g", 0, 0.5, 0.8591]], "relaxed_in": "r²SCAN", "starting_structure": "a calculated one from the Alexandria database"}, "values": {"sites": {"Ba": {"Vzz_1e21_V_per_m2": 3.45, "asymmetry": 0.49, "isotope": "137Ba", "quadrupole_coupling_size_MHz": 19.7, "highest_NQR_line_MHz": 10.2}, "Zn1": {"Vzz_1e21_V_per_m2": -2.19, "asymmetry": 0.0, "isotope": "67Zn", "quadrupole_coupling_size_MHz": 6.46, "highest_NQR_line_MHz": 1.94}, "Zn2": {"Vzz_1e21_V_per_m2": -0.31, "asymmetry": 0.6, "isotope": "67Zn", "quadrupole_coupling_size_MHz": 0.901, "highest_NQR_line_MHz": 0.255}, "In": {"Vzz_1e21_V_per_m2": -5.87, "asymmetry": 0.0, "Vzz_axis": "along c", "isotope": "115In", "quadrupole_coupling_size_MHz": 109, "highest_NQR_line_MHz": 18.2}, "Ge1": {"Vzz_1e21_V_per_m2": -14.4, "asymmetry": 0.0, "isotope": "73Ge", "quadrupole_coupling_size_MHz": 68.3, "highest_NQR_line_MHz": 11.4}, "Ge2": {"Vzz_1e21_V_per_m2": -14.7, "asymmetry": 0.0, "isotope": "73Ge", "quadrupole_coupling_size_MHz": 69.5, "highest_NQR_line_MHz": 11.6}, "Ge3": {"Vzz_1e21_V_per_m2": -2.51, "asymmetry": 0.69, "isotope": "73Ge", "quadrupole_coupling_size_MHz": 11.9, "highest_NQR_line_MHz": 1.9}}}, "ground_state": {"method": "r²SCAN", "program": "dft", "energy_above_hull_meV_per_atom": 19, "magnetic_order": "none"}, "notes_on_the_results": {"notes": ["By Löwdin's projections, In's p orbital along the axis of Vzz holds 0.68 electrons, and the two across it 0.67 each on average. These counts move charge from anions to cations, so they compare only between sites with like neighbours, and to about 0.03 electron. In our tests an imbalance of under 0.2 electron followed the gradient poorly.", "At Ba, Zn1, Zn2, Ge1, Ge2 and Ge3, a coarser mesh of k-points may change the gradient by up to a quarter, or by 0.04 × 10²¹ V/m² where it is small."]}, "run_times": {"this_property": ["r²SCAN single point with electric field gradients (10 atoms, 1,690 k-points): 29 s on 16 vCPUs (AMD EPYC).", "r²SCAN single point with electric field gradients (10 atoms, 784 k-points): 43 s on 4 vCPUs (AMD EPYC).", "r²SCAN single point (10 atoms, 384 k-points): 39 s on 4 vCPUs (AMD EPYC).", "Together these used 13 vCPU-minutes."]}}